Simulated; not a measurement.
{"material": "ZrO2 with Ba on 6.25% of the cation sites and compensating vacancies on 3.12% of the O sites, as a (111) film at +2% biaxial strain", "series": ["ZrO2 with n Ba on cation sites and n anion vacancies, in a cell of 32 formula units, as a (111) film at +2% strain: the number n changes", "Fluorite oxides with 2 Ba on cation sites and 2 anion vacancies, in a cell of 32 formula units, as a (111) film at +2% strain: the host changes", "ZrO2 with 2 X on cation sites and 2 anion vacancies, in a cell of 32 formula units, as a (111) film at +2% strain: the element X changes", "ZrO2 with 2 Ba on cation sites and 2 anion vacancies, in a cell of 32 formula units, as a (111) film: the strain changes"], "method": "Plane-wave PAW DFT in our DFT code, with static nuclei, in a neutral periodic cell of 32 formula units, Zr30Ba2O62. Structures were searched with the learned potential PET-MAD, which also proposed the steps, and relaxed on r²SCAN+rVV10's forces at the k-point (¼, ¼, ¼). Values in r²SCAN, PBEsol and LDA are each relaxed again in that functional, on its own lattice, and HSE06's are single points on the r²SCAN+rVV10 structures. Energies, gaps and charges are taken on four k-points that include Γ, after a search for lower electronic states, which also tries spin in the main method, and in the others if the gap is narrow. A gap is between the last filled and the first empty level there, a defect's included. The smooth cutoff is centred at 570 eV, or 510 eV in HSE06. The film is a bulk cell with no surfaces, whose plane is held at this strain from the same composition's stress-free polar phase (positive is tensile). It can stretch and shear out of that plane. The polar phase's long axis is a, its polar and spacer layers alternate along b, and its polar axis is c. Space groups are those of the pure oxides. The starting state was tested for a plateau by relaxing its atoms further, towards 0.001 eV/Å, and then its cell if they moved, and any fall of over 0.5 meV per formula unit was kept. The reversed states and any minimum on a route weren't tested so. The cations are in one fixed quasi-random arrangement. Coordinations are Hoppe's effective ones, with their weighted bond lengths. The dopants' and vacancies' sites aren't searched again in the reversed state, so it can differ in energy. Uniform reversal is a climbing elastic band on which the rows of anions along c are held in step, as is the ions' net shift along a and b. The atoms are otherwise free. A barrier is its top over the starting state. That top wasn't tested for a second unstable direction, so a lower way may lie beside it. The polarisation is half the charge that a reversal moves along c, by Berry phases. Those phases, and the images' and the reversed state's energies, are at (¼, ¼, ¼). The steepest slope is the field along c at which the band's own path would run downhill throughout. Nothing is relaxed in a field, so it only estimates the intrinsic coercive field. Real films switch by nuclei and moving walls, at lower fields. The free path holds no atoms, and its barrier depends on the cell's size. It was searched with PET-MAD, on which its way between the saddles rests. The other methods have only the saddle that is highest in the main one.", "known_errors": ["The checks against measurements give mean differences, for r²SCAN+rVV10 unless another method is named. Our marks were set beforehand. A value's is in brackets, and changes between compositions or stresses have to be within 50% of their size, with 80% going the right way.", "The polarisation by the tetragonal route, against spontaneous ones inferred from Y-doped HfO2 films: 12% off on 3 values (mark 20%). This met our marks.", "That polarisation, against √3 times the remanent one of (111) HfO2 films with Ce, Y or Zr: 2.1 times as large on 5 values (mark 20%); the changes are 46% off; 2 of 2 go the right way. This missed our marks. A remanent value counts only the part of a film that is polar and switches.", "The steepest slope of a uniform reversal's energy against its polarisation, on the route where it's least, against the coercive fields along c of (111) HfO2 films with Ce, Y or Zr: 7.7 times as large on 5 values (mark 50%). This missed our marks. Films switch by nuclei and moving walls.", "Barriers have no measured values. Other dopants weren't checked, nor the effects of vacancies or strain.", "VASP's r²SCAN+rVV10 differs by 4% on 22 barriers (of 74 meV per formula unit on average).", "In undoped crystals, on 24 barriers (of 106 meV per formula unit on average), the differences from the RPA are 5% for r²SCAN+rVV10, 7% for r²SCAN, 5% for PBEsol, 9% for LDA and 12% for HSE06.", "The free path is searched twice, the second time harder, and the lower sound one is kept. ", "Our DFT code warns that the Berry phases' mesh is coarse, but 2×2×4 k-points changed 15 polarisations by 0.3% at most.", "Another quasi-random arrangement of the dopants changed 48 uniform barriers by 11% on average, and 37 meV per formula unit at most."], "doubts": ["Some of these results are doubtful; see the notes after them."], "starting_state": {"r²SCAN+rVV10": {"a_b_c_A": [5.309, 5.106, 5.181], "angles_deg": [91.3, 92.0, 91.8], "volume_per_cation_site_A3": 35.07, "by_element": {"Ba": {"coordination": 7.3, "bond_A": 2.644, "bader_charge_e": 1.55}, "Zr": {"coordination": 6.4, "bond_A": 2.142, "bader_charge_e": 2.68}, "O": {"coordination": 3.2, "bond_A": 2.145, "bader_charge_e": -1.35}}, "mean_anion_shifts_from_fluorite_A": {"tetragonal_along_a": 0.341, "polar_along_c": 0.196, "antipolar_along_c": 0.191}, "mean_stress_in_the_plane_GPa": 2.7}, "gap_eV": {"r²SCAN+rVV10": 4.11, "HSE06": 5.21}}, "uniform_reversal": {"by the tetragonal structure": {"motion": "The threefold oxygens go back through their fluorite sites, and the same layers end polar.", "no_band_to_a_reversed_state": "In r²SCAN+rVV10 the reversed state relaxed to a structure nearer to the tetragonal phase. It ended 0.32 Å rms from the pure tetragonal phase, with 2 atoms over 0.7 Å from its sites, and 16% of the way to the polar phase.", "r²SCAN+rVV10": {"tetragonal_minimum": "a distorted one, in which only 53% of the Hf and Zr that could have eight bonds keep them", "anions'_mean_travel_against_the_cations_A": 0.158, "effective_charge_of_an_anion_over_that_travel_e": -1.97, "images": {"charge_switched_uC_per_cm2": [0.0, 4.4, 8.8, 13.3, 18.0, 22.7, 27.6], "energy_meV_per_formula_unit": [0.0, 2.0, 7.4, 13.3, 16.0, 14.1, 12.0], "largest_force_left_eV_per_A": 0.04}}, "top": {"r²SCAN+rVV10": {"a_b_c_A": [5.294, 5.131, 5.16], "angles_deg": [91.3, 92.4, 91.7], "volume_per_cation_site_A3": 34.99, "by_element": {"Ba": {"coordination": 7.5, "bond_A": 2.612, "bader_charge_e": 1.54}, "Zr": {"coordination": 6.2, "bond_A": 2.136, "bader_charge_e": 2.68}, "O": {"coordination": 3.1, "bond_A": 2.14, "bader_charge_e": -1.35}}, "mean_anion_shifts_from_fluorite_A": {"tetragonal_along_a": 0.31, "polar_along_c": 0.09, "antipolar_along_c": 0.096}, "mean_stress_in_the_plane_GPa": 1.5}, "gap_eV": {"r²SCAN+rVV10": 4.21, "HSE06": 5.31}}}, "with the layers changing roles": {"motion": "The spacer layers turn polar as the polar ones turn into spacers. Halfway is the Pbcn structure, or the tetragonal one where the antipolar shift vanishes.", "no_band_to_a_reversed_state": "In r²SCAN+rVV10 the reversed state relaxed to a structure nearer to the tetragonal phase. It ended 0.32 Å rms from the pure tetragonal phase, with 2 atoms over 0.7 Å from its sites, and 16% of the way to the polar phase."}, "across the cation planes": {"motion": "The threefold oxygens go on through a plane of cations, by the Pbcm structure. That moves charge the opposite way to the other two routes.", "barrier_meV_per_formula_unit": {"r²SCAN+rVV10": 129.4, "r²SCAN": 140.9, "PBEsol": 134.4, "LDA": 137.5, "HSE06": 154.8}, "polarisation_uC_per_cm2": {"r²SCAN+rVV10": 72.2, "r²SCAN": 75.7, "PBEsol": 75.3, "LDA": 75.7}, "steepest_slope_as_a_field_there_and_back_MV_per_cm": {"r²SCAN+rVV10": [14.0, 13.9], "r²SCAN": [14.5, 13.9], "PBEsol": [14.4, 13.7], "LDA": [15.2, 14.4]}, "reversed_state's_energy_meV_per_formula_unit": {"r²SCAN+rVV10": 7.5, "r²SCAN": 7.4, "PBEsol": 8.2, "LDA": 10.5}, "r²SCAN+rVV10": {"polarisation_normal_to_the_film_uC_per_cm2": 40.5, "anions'_mean_travel_against_the_cations_A": 0.808, "effective_charge_of_an_anion_over_that_travel_e": -2.02, "images": {"charge_switched_uC_per_cm2": [0.0, 7.3, 15.0, 25.2, 36.3, 48.9, 62.1, 75.8, 95.2, 112.0, 125.4, 136.5, 144.3], "energy_meV_per_formula_unit": [0.0, 4.8, 15.6, 32.6, 65.5, 97.1, 120.9, 129.1, 112.4, 74.4, 34.3, 12.0, 7.5], "largest_force_left_eV_per_A": 0.04}}, "top": {"r²SCAN+rVV10": {"a_b_c_A": [5.394, 5.039, 5.142], "angles_deg": [92.5, 91.4, 91.6], "volume_per_cation_site_A3": 34.88, "by_element": {"Ba": {"coordination": 7.2, "bond_A": 2.659, "bader_charge_e": 1.54}, "Zr": {"coordination": 6.0, "bond_A": 2.133, "bader_charge_e": 2.66}, "O": {"coordination": 3.0, "bond_A": 2.127, "bader_charge_e": -1.34}}, "mean_anion_shifts_from_fluorite_A": {"tetragonal_along_a": 0.348, "polar_along_c": 0.619, "antipolar_along_c": 0.609}, "mean_stress_in_the_plane_GPa": 5.9}, "gap_eV": {"r²SCAN+rVV10": 3.8, "HSE06": 4.85}}}}, "lowest_free_path_found": {"search": "PET-MAD relaxed 2 paths, towards 1 reversed state. The one that was kept, by its r²SCAN+rVV10 top, began as the route across the cation planes, taken by single rows of oxygen. It has 10 high summits in PET-MAD, of which r²SCAN+rVV10 refined 1.", "barrier_meV_per_formula_unit": {"r²SCAN+rVV10": 44.4, "PBEsol": 42.8, "LDA": 41.5, "HSE06": 51.6}, "r²SCAN+rVV10": {"barrier_eV_per_cell": 1.42, "barrier_over_the_lowest_uniform_one": 0.34, "rows_of_oxygen_at_the_top": {"under a fifth of the way": 5, "on their way": 2, "over four fifths of the way": 1}}, "top": {"r²SCAN+rVV10": {"a_b_c_A": [5.304, 5.081, 5.195], "angles_deg": [91.4, 91.9, 92.2], "volume_per_cation_site_A3": 34.95, "by_element": {"Ba": {"coordination": 7.5, "bond_A": 2.65, "bader_charge_e": 1.55}, "Zr": {"coordination": 6.5, "bond_A": 2.148, "bader_charge_e": 2.67}, "O": {"coordination": 3.2, "bond_A": 2.148, "bader_charge_e": -1.34}}, "mean_anion_shifts_from_fluorite_A": {"tetragonal_along_a": 0.327, "polar_along_c": 0.409, "antipolar_along_c": 0.413}, "mean_stress_in_the_plane_GPa": 3.4}, "gap_eV": {"r²SCAN+rVV10": 3.94, "HSE06": 5.02}}}, "changes": {"from": "ZrO2 with Ba on 6.25% of the cation sites and compensating vacancies on 3.12% of the O sites, as a (111) film at 0% biaxial strain", "the barrier to uniform reversal across the cation planes, in meV per formula unit": {"r²SCAN+rVV10": 16.7, "r²SCAN": 19.4, "PBEsol": 19.7, "LDA": 22.9, "methods_agree_on_the_sign": "yes"}, "the barrier on the lowest free path found, in meV per formula unit": {"methods_agree_on_the_sign": "yes among these, but there is no value in r²SCAN"}, "the polarisation that reverses across the cation planes, in μC/cm²": {"r²SCAN+rVV10": 12.5, "r²SCAN": 14.1, "PBEsol": 15.0, "LDA": 15.9, "methods_agree_on_the_sign": "yes"}}, "r²SCAN+rVV10_structure_at_the_top_across_the_cation_planes": {"cell_A": [[10.783, -0.239, -0.212], [-0.06, 10.075, -0.212], [-0.06, -0.239, 10.28]], "fractional_positions": {"Ba": "0.9938 0.9761 0.9657; 0.2509 0.4686 0.2145", "Zr": "0.0164 0.0090 0.4770; 0.9812 0.2387 0.2449; 0.9792 0.2444 0.7244; 0.0128 0.5251 0.9529; 0.0213 0.5065 0.4640; 0.9935 0.7257 0.2294; 0.9870 0.7398 0.7035; 0.2360 0.0109 0.2129; 0.2339 0.0149 0.7113; 0.2528 0.2384 0.9616; 0.2654 0.2344 0.4861; 0.2324 0.5053 0.7197; 0.2685 0.7434 0.9771; 0.2673 0.7431 0.4777; 0.5116 0.0188 0.9725; 0.5197 0.0130 0.4712; 0.5016 0.2325 0.2327; 0.4897 0.2337 0.7213; 0.5075 0.5191 0.9788; 0.5118 0.5183 0.4747; 0.4834 0.7443 0.2405; 0.4798 0.7465 0.7341; 0.7398 0.0143 0.2078; 0.7364 0.0135 0.7140; 0.7639 0.2448 0.9717; 0.7677 0.2524 0.4766; 0.7346 0.5097 0.2265; 0.7301 0.5149 0.7164; 0.7490 0.7366 0.9867; 0.7608 0.7344 0.4816", "O": "0.1408 0.1913 0.1098; 0.1303 0.1476 0.3484; 0.1215 0.1525 0.5962; 0.1243 0.1482 0.8349; 0.0299 0.4268 0.2596; 0.1912 0.4146 0.4824; 0.0502 0.4313 0.7117; 0.1819 0.4243 0.9309; 0.1135 0.6564 0.0885; 0.1235 0.6574 0.3561; 0.1290 0.6441 0.5956; 0.1197 0.6721 0.8439; 0.0634 0.9130 0.2166; 0.1927 0.9253 0.4727; 0.0649 0.9216 0.6938; 0.2187 0.9280 0.9952; 0.3827 0.1104 0.1032; 0.3748 0.1075 0.3472; 0.3800 0.0998 0.5966; 0.3746 0.1091 0.8495; 0.4316 0.3351 0.4429; 0.3131 0.3245 0.7096; 0.4132 0.3504 0.0196; 0.3877 0.6303 0.0949; 0.3855 0.6129 0.3594; 0.3769 0.6036 0.6032; 0.3689 0.5979 0.8494; 0.3149 0.8369 0.2386; 0.4447 0.8334 0.4722; 0.3081 0.8337 0.7157; 0.4487 0.8321 0.9419; 0.6251 0.1555 0.0985; 0.6304 0.1431 0.3476; 0.6237 0.1551 0.5943; 0.6178 0.1496 0.8485; 0.5517 0.4254 0.2283; 0.6866 0.4292 0.4796; 0.5559 0.4186 0.7097; 0.6778 0.4200 0.9766; 0.6237 0.6507 0.1027; 0.6291 0.6504 0.3494; 0.6250 0.6563 0.6048; 0.6209 0.6471 0.8512; 0.5639 0.9227 0.2101; 0.6924 0.9177 0.4784; 0.5620 0.9239 0.7078; 0.6957 0.9281 0.9794; 0.8659 0.1322 0.1034; 0.8770 0.0877 0.3471; 0.8756 0.1013 0.5957; 0.8550 0.1247 0.8370; 0.7969 0.3299 0.2580; 0.9465 0.3187 0.4737; 0.8053 0.3366 0.6962; 0.9313 0.3449 0.9488; 0.8730 0.5982 0.0982; 0.8686 0.6109 0.3517; 0.8706 0.5999 0.5992; 0.8714 0.6215 0.8523; 0.8248 0.8361 0.1792; 0.9362 0.8258 0.4976; 0.8272 0.8476 0.7602"}}, "notes_on_the_results": {"doubts": ["The cell that is listed as the polar phase is strongly distorted, and lies 31% of the way to the tetragonal phase. The other energies count from it.", "In r²SCAN no saddle was found near the free path's top, so it has no value there."]}, "run_times": ["tighter r²SCAN+rVV10 relaxations of the phases in our DFT code, 6 runs (94 atoms): 56 to 99 s each on 8 vCPUs (AMD EPYC 9755, Intel Xeon).", "one route's r²SCAN+rVV10 relaxations and elastic bands in our DFT code, with starts and steps from PET-MAD, 3 runs (94 atoms): 425 to 705 s each on 8 vCPUs (AMD EPYC 9755).", "a search for paths with PET-MAD, and its r²SCAN+rVV10 saddles in our DFT code, 2 runs (94 atoms): 777 to 1,126 s each on 16 vCPUs (AMD EPYC 9755).", "r²SCAN+rVV10 single points in our DFT code, with a search for lower electronic states and Bader charges (94 atoms): 1,778 s on 8 vCPUs (AMD EPYC 9755).", "the phases, bands and saddle relaxed again in r²SCAN, in our DFT code, with steps from PET-MAD (94 atoms): 1,165 s on 8 vCPUs (AMD EPYC 9755).", "tighter r²SCAN relaxations of the phases in our DFT code (94 atoms): 228 s on 8 vCPUs (AMD EPYC 9755).", "r²SCAN single points in our DFT code, with a search for lower electronic states (94 atoms): 417 s on 8 vCPUs (AMD EPYC 9755).", "the phases, bands and saddle relaxed again in PBEsol, in our DFT code, with steps from PET-MAD (94 atoms): 812 s on 8 vCPUs (AMD EPYC 9755).", "tighter PBEsol relaxations of the phases in our DFT code (94 atoms): 184 s on 8 vCPUs (AMD EPYC 9755).", "PBEsol single points in our DFT code, with a search for lower electronic states (94 atoms): 136 s on 8 vCPUs (AMD EPYC 9755).", "the phases, bands and saddle relaxed again in LDA, in our DFT code, with steps from PET-MAD (94 atoms): 1,125 s on 8 vCPUs (AMD EPYC 9755).", "tighter LDA relaxations of the phases in our DFT code (94 atoms): 174 s on 8 vCPUs (AMD EPYC 9755).", "LDA single points in our DFT code, with a search for lower electronic states (94 atoms): 168 s on 8 vCPUs (AMD EPYC 9755).", "HSE06 single points in our DFT code, with a search for lower electronic states (94 atoms): 53 s on one H100.", "r²SCAN+rVV10 single points in our DFT code, with a search for lower electronic states and Berry phases (94 atoms): 1,183 s on 8 vCPUs (AMD EPYC 9755).", "r²SCAN single points in our DFT code, with a search for lower electronic states and Berry phases (94 atoms): 618 s on 8 vCPUs (AMD EPYC 9755).", "PBEsol single points in our DFT code, with a search for lower electronic states and Berry phases (94 atoms): 206 s on 8 vCPUs (AMD EPYC 9755).", "LDA single points in our DFT code, with a search for lower electronic states and Berry phases (94 atoms): 157 s on 8 vCPUs (AMD EPYC 9755)."]}